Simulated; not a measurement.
{"formula": "Cu2Al3", "space_group": "P-3m1", "property": "relaxed structure and formation energy", "method": {"name": "r²SCAN", "program": "our DFT code", "known_error": "On alloys and other crystals with few anions or none in our tests, it missed measured formation enthalpies by 0.05 eV per atom and volumes by 1.5% on average. Its competing phases and elements may have used any of our builds. Put on one zero, their energies agreed within 0.13 meV per atom in nine of ten, but about one magnetic run in fifty ended in another state."}, "notes": ["A learned potential took the relaxation's first steps, and DFT finished it. No distortion of lower symmetry was looked for, except any that an order of spins or orbitals brings, so the crystal may be unstable against one.", "The hull is built from a list of measured and predicted phases of these elements, in the same method. Most of those were relaxed by a learned potential and then loosely by DFT, which in a few left the potential's cell as it was.", "In our tests the cohesive energies of 22 transition metals missed by 0.4 eV per atom on average, and a compound carries its elements' errors in proportion.", "The states at the Fermi level are averaged over about 0.1 eV.", "A label such as Al1 counts that element's sites, in the structure's order.", "The formation energy is relative to fcc Cu and fcc Al.", "Our list of phases has no other structure of this formula, so none was compared."], "structure": {"cell": {"a": 4.1, "c": 4.995}, "sites": [["Cu", "2d", "1/3", "2/3", 0.1602], ["Al", "1a", 0, 0, 0], ["Al", "2d", "1/3", "2/3", 0.6501]], "relaxed_in": "r²SCAN", "before_relaxation": {"source": "a calculated one from the Materials Project", "space_group": "P-3m1", "cell": {"a": 4.092, "c": 4.993}, "sites": [["Cu", "2d", "1/3", "2/3", 0.1605], ["Al", "1a", 0, 0, 0], ["Al", "2d", "1/3", "2/3", 0.6501]]}}, "values": {"formation_energy_eV_per_atom": -0.192, "energy_above_hull_meV_per_atom": 29, "cohesive_energy_eV_per_atom": 3.91, "band_gap_eV": 0.0, "states_at_fermi_level_per_eV_per_atom": 0.19, "unenhanced_sommerfeld_coefficient_mJ_per_K2_per_mol_of_atoms": 0.45, "density_g_per_cm3": 4.75, "volume_Å3_per_atom": 14.54, "magnetic_order": "none", "dimensions_of_bonding": 3, "is_polar": false, "nearest_neighbours_Å": {"Cu–Al": 2.45}, "neighbours": {"Cu": "8 Al (1 at 2.45, 3 at 2.50 and 4 at 2.55 Å) and 3 Cu at 2.86 Å", "Al1": "6 Cu at 2.50 Å and 6 Al at 2.94 Å", "Al2": "5 Cu (1 at 2.45 and 4 at 2.55 Å) and 6 Al (3 at 2.80 and 3 at 2.94 Å)"}, "lowest_mixture_of_other_formulas": [{"formula": "CuAl2", "space_group": "Fm-3m", "share_of_atoms": 0.6, "formation_energy_eV_per_atom": -0.211, "structure_is_from": "the Materials Project"}, {"formula": "CuAl", "space_group": "C2/m", "share_of_atoms": 0.4, "formation_energy_eV_per_atom": -0.238, "structure_is_from": "the Materials Project"}], "energy_above_that_mixture_meV_per_atom": 29}, "repeats": [{"of": "relaxation and ground state", "report": ["VASP relaxed Cu₂Al₃ again in r²SCAN, from our DFT code's structure but with its own starting spins, with VASP's own PAW files and energies of the elements. Our DFT code's values are in brackets.", "It has space group P-3m1, with a = 4.099 Å (4.100 Å), c = 4.982 Å (4.995 Å), and no atom shifted by more than 0.005 Å within the cell.", "Formation energy: −0.195 eV per atom (−0.192).", "Volume: 14.49 Å³ per atom (14.54).", "Gap: 0.00 eV (0.00)."], "run_times": {"this_calculation": ["The learned potential PET-OMat, finite-difference Hessian to precondition DFT's relaxation (5 atoms): 9 s on 4 vCPUs (AMD EPYC)."]}}], "notes_on_the_results": {"notes": ["The relaxed crystal is itself among the listed phases, one from the Materials Project, and the Materials Project or the COD lists a sample in its space group.", "No lower state came from starting with parallel spins."]}, "run_times": {"relaxation_and_ground_state": ["Our DFT code, r²SCAN single point, 5 runs (5 atoms): from 5 s (144 k-points, spin-polarised) to 7 s (1,152 k-points) on 4 vCPUs (AMD EPYC), summing to 28 s.", "Our DFT code, r²SCAN relaxation (5 atoms, 486 k-points, 5 steps): 8 s on 4 vCPUs (AMD EPYC).", "Our DFT code, r²SCAN relaxation (5 atoms, 1,152 k-points, 4 steps): 6 s on 16 vCPUs (AMD EPYC).", "Our DFT code, r²SCAN single point with band energies (5 atoms, 800 k-points, bands at 359 k-points): 9 s on 4 vCPUs (AMD EPYC).", "Together these used 4.6 vCPU-minutes."]}}